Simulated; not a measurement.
{"fragment": "chd", "formula": "C6H8", "covered_by": "Me-amd*, 4 in the cell, or 2.5 a nm²", "abbreviations": {"Me-amd": "N,N'-dimethylacetamidinate, C4H9N2", "chd": "1,3-cyclohexadiene, C6H8"}, "face": "Rh(111)", "about": "Part of a network of reactions for the thermal atomic layer deposition of Rh on itself. The slab was cut from the crystal at rev-vdW-DF2's lattice (a = 3.811 Å), and is 6.6 Å thick, with its lowest 50% of atoms held. In rev-vdW-DF2's tests of this slab with Cl, CO and an adatom, a finer k-mesh than the energies' moved an energy of adsorption by up to 0.01 eV (0.6%), a wider cell (where the site was the same) by 0.04 eV (2.1%), and more held layers by 0.06 eV (3.0%), where the percentages are of those energies' mean size. The clean slab has no moment in rev-vdW-DF2, but r²SCAN+rVV10 has a magnetic state that is 3 meV an atom lower, which isn't used.", "method": "Plane-wave PAW DFT in our DFT code. rev-vdW-DF2 made the structures and vibrations, from starts that learned potentials proposed, and r²SCAN+rVV10, optB88-vdW and RPBE are single points on those structures. optB88-vdW is close kin to rev-vdW-DF2, so their agreement shows little. RPBE has no dispersion, so it binds large fragments too weakly, to the slab and to each other. A star marks what is adsorbed. Energies are electronic, with no zero-point energy unless they say so. PET-MAD ran with D3 dispersion. The slab is Rh100, with its lowest 50 atoms held, in a cell of 1.57 nm² by 25 Å, with a dipole correction. Its k-mesh is 2×2 shifted for structures and 3×3 for energies, which are extrapolated from a Gaussian smearing of 0.2 eV. Each energy had a search for lower electronic states. rev-vdW-DF2's also tested for a magnet, and the other methods have spin only where it found one. In a bond or a structure the slab's atoms are marked (s) and the layer's (l), and z is from the slab's highest atom under the layer alone. Atoms count as bonded within 1.22 times the sum of their covalent radii plus 0.1 Å, and hollows of different stacking aren't told apart. Wavenumbers are with the slab held still, so by the reduced mass the stretch of a bond to one of its atoms is too low, by up to about half where that atom is much the lighter. The layer is held still too, so the stretch of a heavy atom's bond to one of its light atoms can be several times too low. The layer's copies are spectators, and whatever the equation names is added to them. Every structure has that same count, which stay whole on the slab but are arranged anew, and its energy is taken against the layer alone, as its own search arranged it, which needn't be the lowest way. What is added can squeeze the spectators into the rest of a small cell, which can cost more than on a wide face at this coverage. Only a metal atom that is added, bare or in a complex, may bond to spectators, and not if one of its ligands is their like. Any other bond to one counts as another species, and so as another step. Whether such a layer would form, or last at a process's temperature, isn't tested here.", "the_layer_alone_in_rev-vdW-DF2": {"copies_by_their_bonds": {"N to 1 Rh (×2)": 4}}, "known_errors": ["Against 9 binding energies of H, O and small molecules on Ru, Rh and Ir, derived from measurements, the mean absolute error was 0.33 eV (29% of the mean size) in rev-vdW-DF2, 0.49 (43%) in r²SCAN+rVV10, 0.33 (29%) in optB88-vdW and 0.29 (25%) in RPBE. In rev-vdW-DF2, all of them were too strong. RPBE's error is mostly that of NH₃ and two alkanes, which it binds too weakly or not at all. In rev-vdW-DF2, 7 differences between them of over 0.2 eV (0.61 on average) were 25% off, and 100% had the right sign. So rev-vdW-DF2 missed our pass mark (0.2 eV and 25%, with differences under 50% off and 85% right in sign). Trends between faces are barely tested. No measured case had a halogen, a precursor or a large ligand, or was on Mo or a compound.", "That check is of clean faces. Among spectators only two values were checked, water's binding among O on Ru and CO's barrier to burning among O on Rh (with 0.44 of a layer, against the measured 0.5), and the mean absolute error was 0.18 eV (20% of the mean size) in rev-vdW-DF2, 0.33 (37%) in r²SCAN+rVV10, 0.18 (21%) in optB88-vdW and 0.27 (30%) in RPBE. These are too few for a pass.", "A lower arrangement may exist. A fragment that is no step's reactant has seldom had such a start.", "Of 161 random states and tops on covered faces, a search twice as long from another seed found one lower by over 0.1 eV for 29 (18%), by 1.12 eV at most, and only a higher one for 25. It found one for 1 of the 2 that had none.", "In 14 random cases with no spin in the narrower cells, VASP's r²SCAN+rVV10 gave the saddles' heights over their two ends within 0.008 eV of this program's on average (1.0% of their mean size), and 0.04 eV at worst."], "search": "The learned potential PET-MAD relaxed 73 starts, and then 32 changes to the lowest. Some were set aside, as it broke up (2 starts). Another learned potential relaxed the lowest again. DFT relaxed 4 of the proposed structures. The given state is from one that was taken from the path of a step.", "reaction": "chd(g) → chd*", "its_energy_eV": {"covered": {"rev-vdW-DF2": -1.72, "r²SCAN+rVV10": -2.25, "optB88-vdW": -1.66, "RPBE": 1.27, "range": "3.52 eV, 204% of their mean size (0.59 eV without RPBE)", "signs": "differ, but only by RPBE's"}, "clean": {"rev-vdW-DF2": -2.4, "r²SCAN+rVV10": -2.81, "optB88-vdW": -2.3, "RPBE": -0.7}}, "rise_from_the_clean_face_eV": {"rev-vdW-DF2": 0.68, "r²SCAN+rVV10": 0.56, "optB88-vdW": 0.64, "RPBE": 1.97, "range": "1.41 eV, 146% of their mean size (0.12 eV without RPBE)", "signs": "agree"}, "in_rev-vdW-DF2": {"bonded": "C to 1 Rh (×4)", "bonded_on_the_clean_face": "C to 1 Rh (×4)", "bonds_to_the_slab_Å": {"C1–Rh(s)": [2.26], "C3–Rh(s)": [2.12], "C5–Rh(s)": [2.13], "C13–Rh(s)": [2.14]}, "own_bonds_Å": {"C1–C3": 1.46, "C3–C5": 1.49, "C5–C7": 1.53, "C7–C10": 1.52, "C1–C13": 1.43, "C10–C13": 1.51}, "bader_charge_e": -0.28, "bader_charges_e": {"C1": -0.1, "C3": -0.09, "C5": -0.08, "C7": 0.05, "C10": 0.04, "C13": -0.08}, "work_function_eV": {"the_layer_alone": 3.09, "with_it": 2.97}, "wavenumbers_cm-1": "108 131 150 194 220 316 385 426 512 529 567 726 755 778 820 852 879 899 919 976 999 1060 1069 1119 1143 1188 1238 1280 1307 1326 1350 1383 1407 1417 2694 2819 2904 2962 2972 2985 3024 3026", "to_the_nearest_spectators_Å": ["H8–H(l) 2.07", "H14–H(l) 2.09", "H4–H(l) 2.14"], "structure_Å": "C1 0.00 0.00 2.00; H2 -0.19 -1.07 2.15; C3 -1.15 0.89 1.95; H4 -2.06 0.51 2.44; C5 -0.84 2.34 2.03; H6 -1.73 2.94 2.28; C7 0.30 2.65 3.00; H8 0.53 3.73 3.00; H9 -0.07 2.41 4.02; C10 1.58 1.86 2.74; H11 2.15 1.76 3.69; H12 2.24 2.45 2.06; C13 1.33 0.49 2.16; H14 2.10 -0.26 2.38; Rh(s) 1.02 0.49 0.04; Rh(s) -1.72 0.54 -0.06; Rh(s) -0.40 2.86 0.01; H(l) -0.72 5.19 3.74; H(l) 3.97 -0.92 3.03; H(l) -3.59 1.44 3.61"}, "notes": ["Some of the clean face's values are from a cell of another width."], "run_times": ["a search for a fragment's layers with the learned potential PET-MAD (220 atoms): 6,507 s on 16 vCPUs (AMD EPYC).", "anneals by molecular dynamics, and relaxations with a learned potential, and not DFT (160 atoms): 91 s on one shared H100.", "relaxations with a learned potential, and not DFT, 2 runs (160 to 174 atoms): 2 s each on one shared H100.", "rev-vdW-DF2 relaxation of a slab in our DFT code, 8 runs (160 to 174 atoms): 304 to 1,537 s each on 16 vCPUs (AMD EPYC, Intel Xeon).", "rev-vdW-DF2 single point on a slab in our DFT code, with a search for lower electronic states, 3 runs (160 to 174 atoms): 145 to 1,483 s each on 16 vCPUs (AMD EPYC, Intel Xeon).", "a search for a fragment's poses with the learned potential PET-MAD (114 atoms): 579 s on 16 vCPUs (AMD EPYC).", "a search for a fragment's poses among spectators with the learned potential PET-MAD (174 atoms): 1,088 s on 16 vCPUs (AMD EPYC).", "r²SCAN+rVV10 single point on a slab in our DFT code, with a search for lower electronic states, 2 runs (160 to 174 atoms): 426 to 441 s each on 16 vCPUs (AMD EPYC).", "optB88-vdW single point on a slab in our DFT code, with a search for lower electronic states, 2 runs (160 to 174 atoms): 123 to 194 s each on 16 vCPUs (AMD EPYC, Intel Xeon).", "RPBE single point on a slab in our DFT code, with a search for lower electronic states, 2 runs (160 to 174 atoms): 153 to 175 s each on 16 vCPUs (AMD EPYC, Intel Xeon).", "rev-vdW-DF2 force constants of an adsorbate by finite differences in our DFT code, 3 runs (174 atoms): 1,004 to 1,844 s each on 16 vCPUs (AMD EPYC, Intel Xeon)."]}